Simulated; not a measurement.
{"formula": "CaS3O10", "space_group": "P2_1/c", "property": "point defect", "of": {"defect": "F on O's site", "site": ["O", "4e", 0.1646, 0.1045, 0.3511]}, "method": {"name": "r²SCAN supercell at one k-point, searched from several starting structures in PBEsol, corrected for its size, and set against HSE06's band edges", "program": "VASP 6.6.1, with our DFT code for the band edges and the permittivity, and pydefect 0.10.1 for the correction"}, "notes": ["The remaining notes are on the crystal's structure and ground state.", "The gap in r²SCAN is typically 20 to 30% too narrow, by our tests."], "caution": "Some of these results are doubtful; see the notes after them.", "structure": {"cell": {"a": 8.425, "b": 9.075, "c": 12.935, "beta": 128.83}, "sites": [["Ca", "4e", 0.2259, 0.2253, 0.0228], ["S", "4e", 0.0556, 0.0763, 0.2128], ["S", "4e", 0.2961, 0.612, 0.1388], ["S", "4e", 0.3533, 0.6645, 0.502], ["O", "4e", 0.0078, 0.5759, 0.6728], ["O", "4e", 0.0918, 0.6552, 0.0795], ["O", "4e", 0.1182, 0.1609, 0.1497], ["O", "4e", 0.1646, 0.1045, 0.3511], ["O", "4e", 0.1784, 0.6497, 0.3488], ["O", "4e", 0.3196, 0.5644, 0.5716], ["O", "4e", 0.328, 0.0423, 0.6338], ["O", "4e", 0.3299, 0.6721, 0.0273], ["O", "4e", 0.4526, 0.6863, 0.26], ["O", "4e", 0.4608, 0.1578, 0.9793]], "relaxed_in": "r²SCAN", "starting_structure": "a calculated one from the Materials Project"}, "values": {"stable_charges": null, "transition_levels": null, "formation_energy_with_fermi_level_at_valence_band_top_eV": null, "formation_energy_with_fermi_level_in_mid_gap_eV": null}, "ground_state": {"method": "r²SCAN", "program": "our DFT code", "energy_above_hull_meV_per_atom": 0, "magnetic_order": "none"}, "notes_on_the_results": {"notes": ["Charges from +1 to −3 were calculated, in a supercell of 112 atoms whose images lie 12.4 Å apart. There, at one mean-value k-point, away from Γ, VASP relaxed 18 defect structures with PBEsol, and then, with r²SCAN, the best at each charge that the defect held. A relaxation stops, often at its first step in the second functional, once it is predicted to gain under 4 meV more in the first or 8 meV in the second, and that gain is counted. One that runs out of steps may have up to 50 meV left. The size correction (after Kumagai and Oba) uses a static permittivity of 5.3 to 6.1 by axis. Of three sites it is on the one that is lowest at a charge of +1, by 0.28 and 0.39 eV in PBEsol. Its other charges were started only there, and on another site its levels may differ. Of the ten sites that O has, only three were calculated.", "The band edges are HSE06's, by our DFT code, 7.3 eV apart. Aligned by the mean electrostatic potential, HSE06's valence-band top lies 0.86 eV below r²SCAN's, and its conduction-band bottom 0.53 eV above r²SCAN's, whose gap is 5.89 eV with the supercell's settings. Unless it is said below, a deep level stays put while those edges move, so its depth changes by that edge's shift.", "The defect's levels aren't settled, since at a charge of −1 and −3 the whole cell rearranged. Started from the same rearrangement, the perfect supercell gains nothing that matters in PBEsol, so the rearrangement is the defect's own, and reaches too far for this cell.", "The study goes on without counting those runs of the defect, so none of the numbers below is settled. That leaves no calculated state at a charge of −3, though one there may be stable. It may lie far lower, so any formation energy below may be far too high, and any charge beyond those that were calculated is a guess. As the Fermi level rises through the gap, the defect's charge goes from +1 to 0, then −1, then −2. (+1/0) lies 2.58 eV above the valence-band top and 4.70 eV below the conduction-band bottom. (0/−1) lies 3.91 eV above the valence-band top and 3.37 eV below the conduction-band bottom. (−1/−2) lies 5.07 eV above the valence-band top and 2.21 eV below the conduction-band bottom. A missing state could only deepen the donor level.", "At a charge of +1, it has 1 S at 1.55 Å, where O had 1 S at 1.43 Å. At a charge of 0, with one unpaired electron and 94% of the atoms' spin on one S and three O, it has 1 S at 1.58 Å, where O had 1 S at 1.43 Å, and lies 2.0 Å off the site, and one O atom has moved 2.1 Å towards the defect's site. At a charge of −1, it has 1 Ca at 2.06 Å and 1 S at 2.46 Å, where O had 1 S at 1.43 Å, and lies 0.9 Å off the site. At a charge of −2, with one unpaired electron and 97% of the atoms' spin on one S and two O, it has 1 Ca at 2.06 Å, where O had 1 S at 1.43 Å (of which 1 S is now 2.96 Å away), and lies 2.1 Å off the site, and one S atom has moved 1.0 Å off its site.", "Formation energy, not settled: 1.08 eV with the Fermi level in mid-gap (−1.50 eV at the valence-band top and −4.49 eV at the conduction-band bottom), under the conditions of growth that favour the defect most, with chemical potentials, counted from the elements at 0 K, of −2.51 eV for F and −1.58 eV for O, in equilibrium with elemental S, solid CaS₂O₇ (structure by analogy) and solid SO₂F₂ from the Materials Project. Where the energy is below zero, the defect would form until it had moved the Fermi level.", "At a charge of −1 the defect can capture a hole from the valence-band top, which frees 3.91 eV. Its luminescence isn't settled, since its levels aren't, so these numbers are only for information. The atoms then rearrange, by 15.1 amu^½ Å in mass-weighted distance, and give 2.72 eV to phonons, so the emission peaks at 1.19 eV. Of that relaxation, 0.35 eV is the correction for the cell's size, mostly for the ions' polarisation beyond it. The motion and its forces are only those within the cell. An atom moves by 1.5 Å or more, so that distance is too long if a like site lies nearer. By the forces that set off that motion, the phonons' mean energy is 22 meV, and so the Huang–Rhys factor is 125. That makes the band 0.57 eV wide at half its height in the cold, and 0.91 eV at 300 K. The two states' parabolas cross 0.13 eV up, which is the classical barrier to capture without light. Any error in HSE06's gap passes into these energies.", "At a charge of −1 and −3 at least one starting structure didn't settle, or rearranged the whole cell, and is left out.", "These further numbers aren't settled. States at a charge of −1 and −3 aren't counted, since the whole cell rearranged. If they are counted, then by r²SCAN's own states, at +1, 0, −1, −2 and −3, (0/−1) lies 2.79 eV above the valence-band top, and (−1/−3) lies 2.20 eV below the conduction-band bottom. The formation energy in mid-gap is then 0.23 eV, under the conditions of growth that favour the defect most.", "At a charge of 0 and −2 it has moved so far that it is really an interstitial beside a vacancy. Only the nearest neighbours are listed, so longer bonds may be left out."], "on_the_method": {"known_error": "Twenty donors' levels were 0.15 eV from measured ones on average, but the seven deeper than 0.1 eV were 0.4 off and the worst 1.4; formation energies were 0.5 eV off for Schottky and Frenkel pairs, nearly all in halides, and a like calculation of neutral oxygen vacancies was 0.8 eV off."}}, "run_times": {"this_property": ["Our DFT code, r²SCAN single point (56 atoms, 12 k-points): 20 s on 4 vCPUs (Intel Xeon 6975P-C).", "Our DFT code, HSE06 single point with band energies (56 atoms, 8 k-points, bands at 1 k-point): 3.1 min on 32 vCPUs (AMD EPYC).", "Our DFT code, r²SCAN single point with band energies (56 atoms, 36 k-points, bands at 4 k-points): 16 s on 16 vCPUs (AMD EPYC).", "Our DFT code, r²SCAN DFPT Γ-point phonons, permittivity and Born charges with their ground state (56 atoms, 12 k-points, further k-points of its own for the field's response): 3.6 min on 16 vCPUs (AMD EPYC).", "pydefect, finite-size charge corrections, 20 runs: 2 to 3 s each on 4 vCPUs (AMD EPYC), summing to 44 s.", "Its runs, timed or not, include those on the perfect crystal, and any on an element, but not those behind its hull of competing phases."]}}